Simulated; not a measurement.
{"material": "amorphous Si₅₈Ca₄₂ oxynitride with 37% N", "family": "silicate glasses and oxynitrides", "design": {"base": "Si", "second": "Ca", "second_percent": 42, "third": null, "third_percent": 0, "fourth": null, "fourth_percent": 0, "nitrogen": 37}, "nominal_atomic_percent": {"Ca": 18.0, "N": 21.14, "O": 36.0, "Si": 24.86}, "method": "One cell of this glass, which learned potentials quenched from the melt and DFT then relaxed. One cell's values scatter about the glass's. Springs kept the hot anions from pairing. So fast a quench leaves more disorder than a real glass has, and the composition may really crystallise or unmix. VASP then calculated the cells in r²SCAN+rVV10 at one k-point, without spin. A cell counts as relaxed if no force is over 0.15 eV/Å. A learned potential proposes how the ions follow a strain or a field, and directions in which it slides are pinned. That can leave one cell's modulus a fifth too high. The moduli are Voigt's averages, an upper bound. Neighbours are counted within 1.32 times the cation's usual distance to its three nearest anions, and their means are over the cations. The mean bond length averages each kind of bond's median. The formation energy is from the elements' crystals and molecules, whose runs had their own cutoff and k-meshes, with no correction. The electrons' responses are plain r²SCAN's. The spectrum is of independent electrons on a finer mesh, with the empty bands raised by HSE06's shift. Tauc's line is fitted where α is 30,000 to 200,000 per cm, and no gap is given where it ends well below the cells' lowest transitions. The index is at 633 nm, from ε∞ in a finite field, with that spectrum's dispersion.", "check_against_measurements": {"summary": "Against measurements on dense films and bulk glasses of oxides and oxynitrides, this method's mean error, and its root-mean-square error in a change, were: density 1% low and 5% (45 cases); Young's modulus 18% low and 21% (29 cases); index 1% high and 3% (34 cases); dielectric constant κ 3% low and 37% (76 cases); Tauc gap 13% low and 23% (31 cases, and 1 with no value). Over amorphous materials of all sorts, they were 1% high and 2% for 50 bond lengths, and 1% high and 13% for 53 coordination numbers. No formation energy or thermal conductivity was compared.", "properties": {"density": {"bar": "met", "least_change_taken_as_resolved": "12%"}, "Young's modulus": {"bar": "missed, with an error in a change of 21% (23% among films), against a bar of 11% and 64% for predicting no change", "least_change_taken_as_resolved": "26%"}, "refractive index": {"bar": "missed, with an error in a change of 4.1% among films, against a bar of 3.5% and 19% for predicting no change", "least_change_taken_as_resolved": "7%"}, "dielectric constant κ": {"bar": "missed, with an error in a change of 37% (45% among films), against a bar of 15% and 90% for predicting no change", "least_change_taken_as_resolved": "45%"}, "Tauc gap": {"bar": "missed, with an error in a change of 23%, against a bar of 9% and 39% for predicting no change", "least_change_taken_as_resolved": "26%"}, "mean bond length": {"bar": "missed, with an error in a change of 2.7% among films, against a bar of 2% and 22% for predicting no change", "least_change_taken_as_resolved": "4%"}, "mean coordination number": {"bar": "missed, with an error in a change of 13% (15% among films), against a bar of 10% and 69% for predicting no change", "least_change_taken_as_resolved": "17%"}}}, "atoms_in_the_cell": {"Ca": 19, "N": 22, "O": 38, "Si": 26}, "density_g_per_cm3": 2.915, "youngs_modulus_gpa": 121.768, "mean_coordination": 4.889, "mean_bond_length_angstrom": 2.055, "formation_energy_ev_per_atom": -2.467, "static_dielectric_constant": 9.786, "refractive_index": 1.796, "tauc_gap_ev": 5.077, "bulk_modulus_gpa": 92.598, "shear_modulus_gpa": 47.535, "electronic_dielectric_constant": 3.15, "hse06_gap_between_levels_at_gamma_ev": 4.109, "failures": [], "structure_from_the_learned_potential": {"cubic_cell_side_angstrom": 11.124, "positions_angstrom": {"Ca": [[1.975, 9.441, 7.768], [10.974, 0.426, 6.56], [3.576, 5.034, 7.446], [5.43, 6.259, 10.348], [4.869, 2.145, 9.737], [9.804, 1.353, 9.554], [7.881, 3.58, 1.081], [0.279, 3.525, 1.816], [2.362, 0.281, 1.159], [9.957, 5.562, 3.554], [1.414, 7.257, 10.76], [6.856, 5.599, 6.461], [5.178, 8.814, 6.437], [0.001, 3.855, 7.223], [6.935, 0.306, 8.03], [7.496, 10.684, 3.755], [5.817, 2.48, 4.955], [2.06, 8.904, 4.108], [2.26, 2.813, 4.707]], "N": [[9.721, 7.201, 1.876], [10.167, 2.671, 5.491], [4.227, 2.075, 0.851], [2.233, 1.201, 6.661], [3.72, 4.769, 1.843], [8.314, 10.886, 10.409], [5.459, 6.071, 3.533], [9.56, 8.198, 7.115], [3.679, 9.9, 2.508], [4.652, 6.546, 6.216], [8.023, 1.595, 4.656], [2.891, 3.164, 8.745], [6.025, 3.329, 2.672], [7.455, 3.344, 6.79], [9.333, 8.748, 4.569], [3.139, 9.503, 10.963], [9.961, 8.599, 10.463], [9.301, 9.906, 1.953], [5.521, 11.055, 10.026], [0.193, 6.847, 5.049], [7.334, 8.1, 2.846], [2.722, 6.268, 4.004]], "O": [[6.622, 10.011, 1.213], [0.557, 4.72, 9.526], [6.844, 1.446, 0.842], [9.952, 3.344, 11.079], [1.718, 4.889, 6.284], [0.915, 10.318, 2.686], [6.308, 5.273, 0.946], [9.339, 3.45, 2.831], [0.66, 7.815, 8.679], [2.141, 2.424, 2.434], [6.588, 5.039, 8.721], [5.559, 9.92, 4.482], [3.042, 5.595, 9.843], [7.065, 7.654, 5.487], [2.925, 0.457, 9.241], [7.18, 2.529, 9.456], [0.552, 1.903, 8.5], [8.955, 1.192, 7.404], [10.77, 0.099, 0.529], [5.159, 7.94, 0.944], [1.16, 5.648, 1.543], [10.324, 1.147, 3.075], [9.225, 4.147, 8.698], [2.791, 7.504, 1.6], [4.178, 4.132, 5.105], [9.525, 5.921, 10.606], [3.709, 0.806, 4.461], [3.259, 9.903, 5.941], [5.003, 0.83, 6.777], [4.163, 9.253, 8.484], [7.578, 7.667, 0.144], [2.006, 3.442, 0.157], [7.953, 5.688, 4.317], [0.786, 4.432, 3.951], [0.581, 9.434, 5.853], [5.628, 0.752, 2.928], [7.425, 9.891, 6.546], [10.819, 10.279, 8.512]], "Si": [[3.118, 3.208, 1.387], [7.538, 3.722, 8.445], [10.117, 4.535, 10.032], [10.657, 8.214, 5.68], [2.159, 1.678, 8.29], [6.805, 11.112, 11.107], [3.743, 8.814, 1.244], [5.591, 1.961, 1.827], [10.666, 10.931, 2.22], [2.551, 5.994, 2.275], [9.228, 7.316, 0.277], [6.671, 8.396, 1.31], [9.081, 8.42, 2.843], [4.582, 10.774, 3.577], [4.257, 5.788, 4.786], [10.436, 8.716, 8.672], [1.338, 5.652, 4.891], [8.285, 8.677, 6.02], [9.505, 10.098, 0.149], [9.441, 2.282, 3.965], [8.603, 2.222, 6.175], [3.598, 0.37, 6.093], [6.926, 6.857, 3.959], [4.039, 10.27, 9.727], [2.168, 4.214, 9.848], [5.428, 4.857, 2.262]]}}, "structure_relaxed_by_dft": {"cubic_cell_side_angstrom": 11.111, "positions_angstrom": {"Ca": [[1.983, 9.432, 7.765], [10.955, 0.426, 6.578], [3.602, 5.002, 7.425], [5.398, 6.222, 10.352], [4.869, 2.151, 9.703], [9.778, 1.372, 9.545], [7.881, 3.562, 1.072], [0.277, 3.51, 1.815], [2.34, 0.275, 1.141], [9.935, 5.547, 3.565], [1.408, 7.24, 10.736], [6.839, 5.61, 6.478], [5.172, 8.82, 6.42], [0.027, 3.853, 7.209], [6.926, 0.313, 8.018], [7.47, 10.676, 3.717], [5.811, 2.475, 4.944], [2.048, 8.875, 4.117], [2.25, 2.806, 4.696]], "N": [[9.722, 7.193, 1.886], [10.159, 2.678, 5.486], [4.23, 2.079, 0.828], [2.221, 1.195, 6.661], [3.719, 4.771, 1.818], [8.319, 10.874, 10.404], [5.447, 6.074, 3.516], [9.544, 8.179, 7.116], [3.653, 9.886, 2.507], [4.644, 6.552, 6.201], [8.016, 1.588, 4.646], [2.882, 3.158, 8.733], [6.013, 3.323, 2.675], [7.432, 3.344, 6.775], [9.321, 8.735, 4.578], [3.134, 9.491, 10.944], [9.962, 8.582, 10.458], [9.299, 9.9, 1.958], [5.521, 11.057, 10.02], [0.205, 6.853, 5.03], [7.326, 8.092, 2.85], [2.72, 6.261, 3.988]], "O": [[6.621, 9.997, 1.213], [0.553, 4.715, 9.503], [6.851, 1.443, 0.851], [9.945, 3.334, 11.063], [1.731, 4.889, 6.274], [0.917, 10.303, 2.71], [6.322, 5.261, 0.949], [9.324, 3.452, 2.825], [0.666, 7.806, 8.659], [2.151, 2.423, 2.434], [6.553, 5.009, 8.718], [5.551, 9.911, 4.469], [3.034, 5.591, 9.838], [7.046, 7.656, 5.49], [2.928, 0.46, 9.234], [7.196, 2.512, 9.455], [0.541, 1.904, 8.494], [8.939, 1.201, 7.398], [10.789, 0.094, 0.531], [5.148, 7.923, 0.95], [1.148, 5.63, 1.534], [10.333, 1.163, 3.064], [9.209, 4.143, 8.677], [2.766, 7.499, 1.589], [4.179, 4.131, 5.097], [9.515, 5.915, 10.586], [3.701, 0.815, 4.458], [3.254, 9.893, 5.923], [4.992, 0.842, 6.775], [4.176, 9.249, 8.466], [7.579, 7.656, 0.15], [1.992, 3.435, 0.154], [7.938, 5.685, 4.342], [0.779, 4.425, 3.949], [0.582, 9.429, 5.863], [5.609, 0.747, 2.917], [7.412, 9.888, 6.548], [10.808, 10.271, 8.515]], "Si": [[3.119, 3.206, 1.374], [7.527, 3.707, 8.432], [10.103, 4.529, 10.015], [10.647, 8.205, 5.685], [2.15, 1.672, 8.291], [6.81, 11.101, 11.098], [3.732, 8.8, 1.24], [5.585, 1.96, 1.819], [10.66, 10.922, 2.225], [2.544, 5.983, 2.262], [9.227, 7.304, 0.287], [6.663, 8.38, 1.313], [9.075, 8.41, 2.85], [4.561, 10.762, 3.568], [4.252, 5.79, 4.772], [10.42, 8.704, 8.67], [1.344, 5.653, 4.881], [8.274, 8.671, 6.022], [9.511, 10.085, 0.149], [9.434, 2.28, 3.96], [8.591, 2.229, 6.165], [3.587, 0.376, 6.087], [6.908, 6.853, 3.963], [4.046, 10.262, 9.718], [2.159, 4.209, 9.834], [5.424, 4.852, 2.259]]}}, "run_times": ["melt and quench on the learned potential PET-MAD-S 1.6 (with VASP's single points, to correct its pressure), 6 runs (96 to 105 atoms): 6,499 to 9,101 s each on 4 vCPUs (AMD EPYC).", "r²SCAN+rVV10 relaxation in VASP, 6 runs (96 to 105 atoms): 372 to 745 s each on 16 vCPUs (AMD EPYC).", "r²SCAN response to a field in VASP, 4 runs (96 to 105 atoms): 751 to 2,858 s each on 16 vCPUs (AMD EPYC, Intel Xeon).", "r²SCAN+rVV10 force constants in VASP, 4 runs (96 to 105 atoms): 460 to 1,428 s each on 16 vCPUs (AMD EPYC, Intel Xeon).", "r²SCAN+rVV10 elastic constants in VASP, 6 runs (96 to 105 atoms): 749 to 1,334 s each on 16 vCPUs (AMD EPYC, Intel Xeon).", "HSE06 levels in VASP, 4 runs (96 to 105 atoms): 130 to 263 s each on 16 vCPUs (AMD EPYC, Intel Xeon).", "r²SCAN optical spectrum in VASP, 4 runs (96 to 105 atoms): 668 to 969 s each on 16 vCPUs (AMD EPYC)."]}